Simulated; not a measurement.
{"material": "amorphous Si₅₄Al₃₁Zr₈Ca₇ oxynitride with 48% N", "family": "silicate glasses and oxynitrides", "design": {"base": "Si", "second": "Al", "second_percent": 31, "third": "Ca", "third_percent": 7, "fourth": "Zr", "fourth_percent": 8, "nitrogen": 48}, "nominal_atomic_percent": {"Al": 12.75, "Ca": 2.88, "N": 28.26, "O": 30.61, "Si": 22.21, "Zr": 3.29}, "method": "One cell of this glass, which learned potentials quenched from the melt and DFT then relaxed. One cell's values scatter about the glass's. Springs kept the hot anions from pairing. So fast a quench leaves more disorder than a real glass has, and the composition may really crystallise or unmix. VASP then calculated the cells in r²SCAN+rVV10 at one k-point, without spin. A cell counts as relaxed if no force is over 0.15 eV/Å. A learned potential proposes how the ions follow a strain or a field, and directions in which it slides are pinned. That can leave one cell's modulus a fifth too high. The moduli are Voigt's averages, an upper bound. Neighbours are counted within 1.32 times the cation's usual distance to its three nearest anions, and their means are over the cations. The mean bond length averages each kind of bond's median. The formation energy is from the elements' crystals and molecules, whose runs had their own cutoff and k-meshes, with no correction. The electrons' responses are plain r²SCAN's. The spectrum is of independent electrons on a finer mesh, with the empty bands raised by HSE06's shift. Tauc's line is fitted where α is 30,000 to 200,000 per cm, and no gap is given where it ends well below the cells' lowest transitions. The index is at 633 nm, from ε∞ in a finite field, with that spectrum's dispersion.", "check_against_measurements": {"summary": "Against measurements on dense films and bulk glasses of oxides and oxynitrides, this method's mean error, and its root-mean-square error in a change, were: density 1% low and 5% (45 cases); Young's modulus 18% low and 21% (29 cases); index 1% high and 3% (34 cases); dielectric constant κ 3% low and 37% (76 cases); Tauc gap 13% low and 23% (31 cases, and 1 with no value). Over amorphous materials of all sorts, they were 1% high and 2% for 50 bond lengths, and 1% high and 13% for 53 coordination numbers. No formation energy or thermal conductivity was compared.", "properties": {"density": {"bar": "met", "least_change_taken_as_resolved": "12%"}, "Young's modulus": {"bar": "missed, with an error in a change of 21% (23% among films), against a bar of 11% and 64% for predicting no change", "least_change_taken_as_resolved": "26%"}, "refractive index": {"bar": "missed, with an error in a change of 4.1% among films, against a bar of 3.5% and 19% for predicting no change", "least_change_taken_as_resolved": "7%"}, "dielectric constant κ": {"bar": "missed, with an error in a change of 37% (45% among films), against a bar of 15% and 90% for predicting no change", "least_change_taken_as_resolved": "45%"}, "Tauc gap": {"bar": "missed, with an error in a change of 23%, against a bar of 9% and 39% for predicting no change", "least_change_taken_as_resolved": "26%"}, "mean bond length": {"bar": "missed, with an error in a change of 2.7% among films, against a bar of 2% and 22% for predicting no change", "least_change_taken_as_resolved": "4%"}, "mean coordination number": {"bar": "missed, with an error in a change of 13% (15% among films), against a bar of 10% and 69% for predicting no change", "least_change_taken_as_resolved": "17%"}}}, "atoms_in_the_cell": {"Al": 13, "Ca": 3, "N": 29, "O": 31, "Si": 23, "Zr": 3}, "density_g_per_cm3": 3.068, "youngs_modulus_gpa": 154.666, "mean_coordination": 4.357, "mean_bond_length_angstrom": 1.871, "formation_energy_ev_per_atom": -2.175, "static_dielectric_constant": 8.346, "refractive_index": 1.851, "tauc_gap_ev": 4.258, "bulk_modulus_gpa": 110.729, "shear_modulus_gpa": 61.026, "electronic_dielectric_constant": 3.339, "hse06_gap_between_levels_at_gamma_ev": 3.942, "failures": [], "structure_from_the_learned_potential": {"cubic_cell_side_angstrom": 10.766, "positions_angstrom": {"Al": [[4.921, 3.579, 4.241], [5.185, 1.848, 1.045], [3.086, 5.587, 2.94], [4.089, 1.399, 6.388], [7.439, 0.833, 10.257], [10.225, 4.0, 6.241], [6.303, 9.961, 2.138], [2.441, 9.672, 5.582], [7.948, 7.523, 8.001], [1.783, 8.162, 7.653], [3.946, 0.605, 3.533], [9.937, 1.946, 1.125], [3.978, 7.15, 6.334]], "Ca": [[9.206, 9.465, 1.323], [10.501, 6.206, 9.384], [7.073, 7.286, 3.622]], "N": [[5.625, 3.35, 2.248], [9.727, 0.643, 4.634], [2.705, 0.011, 8.811], [3.168, 7.118, 0.39], [6.035, 7.452, 10.714], [4.595, 9.594, 9.756], [6.386, 2.291, 10.488], [0.966, 8.427, 5.394], [0.837, 3.092, 5.42], [2.642, 7.303, 3.456], [0.441, 9.605, 7.55], [2.156, 9.758, 0.617], [7.697, 9.65, 3.262], [6.184, 4.356, 5.488], [5.185, 0.306, 7.368], [6.985, 10.071, 0.364], [2.09, 4.778, 1.487], [4.821, 5.983, 2.121], [3.716, 9.788, 4.35], [2.229, 0.884, 2.929], [7.635, 0.214, 5.982], [6.953, 4.825, 0.503], [0.71, 1.754, 7.988], [0.204, 7.7, 0.671], [6.978, 9.108, 8.366], [8.415, 7.113, 1.574], [5.042, 8.577, 2.3], [3.429, 8.798, 7.069], [2.253, 0.632, 6.226]], "O": [[9.166, 2.563, 6.799], [10.726, 0.498, 1.766], [6.228, 4.231, 8.41], [10.657, 6.824, 3.255], [0.166, 2.992, 0.008], [10.198, 5.188, 1.064], [0.086, 3.065, 2.445], [3.472, 4.476, 4.187], [2.107, 5.121, 9.514], [4.455, 5.635, 7.166], [8.395, 2.564, 1.722], [9.22, 1.023, 10.503], [1.54, 7.794, 9.291], [4.295, 4.534, 10.692], [8.281, 6.701, 9.58], [9.681, 7.516, 7.44], [9.05, 8.806, 5.411], [7.772, 0.917, 8.488], [0.316, 4.663, 7.622], [8.991, 4.914, 5.456], [3.731, 1.236, 0.318], [7.93, 2.607, 4.568], [4.911, 7.407, 4.858], [0.776, 9.263, 2.909], [5.309, 0.652, 2.37], [7.686, 4.76, 3.209], [3.099, 2.89, 7.024], [4.497, 1.888, 4.734], [6.958, 6.441, 7.064], [8.556, 3.726, 9.385], [2.236, 6.586, 6.812]], "Si": [[1.421, 10.473, 2.006], [4.103, 9.974, 8.146], [1.36, 0.187, 7.843], [4.726, 7.398, 1.117], [0.598, 4.052, 1.231], [7.371, 3.728, 1.963], [1.069, 7.875, 3.753], [8.471, 10.14, 4.637], [7.722, 4.201, 4.781], [2.903, 5.422, 0.136], [6.963, 3.704, 9.77], [5.291, 4.705, 1.202], [4.065, 8.295, 3.704], [6.202, 9.048, 9.973], [6.035, 5.128, 7.036], [3.31, 10.615, 10.413], [10.079, 6.72, 1.69], [10.338, 8.649, 6.405], [6.877, 10.656, 7.488], [1.737, 8.109, 0.125], [8.627, 1.555, 5.6], [7.505, 6.59, 0.256], [1.604, 2.186, 6.589]], "Zr": [[2.358, 4.802, 7.602], [0.6, 1.719, 3.856], [9.653, 2.173, 8.865]]}}, "structure_relaxed_by_dft": {"cubic_cell_side_angstrom": 10.746, "positions_angstrom": {"Al": [[4.92, 3.564, 4.234], [5.179, 1.847, 1.031], [3.085, 5.574, 2.958], [4.081, 1.413, 6.383], [7.439, 0.821, 10.234], [10.203, 4.001, 6.233], [6.294, 9.933, 2.121], [2.443, 9.657, 5.571], [7.928, 7.502, 7.983], [1.759, 8.138, 7.62], [3.952, 0.604, 3.523], [9.925, 1.944, 1.133], [3.962, 7.125, 6.314]], "Ca": [[9.203, 9.448, 1.307], [10.469, 6.167, 9.366], [7.079, 7.269, 3.632]], "N": [[5.615, 3.341, 2.255], [9.701, 0.64, 4.61], [2.691, 10.745, 8.786], [3.149, 7.114, 0.382], [6.013, 7.43, 10.689], [4.586, 9.585, 9.74], [6.391, 2.285, 10.467], [0.957, 8.423, 5.389], [0.825, 3.094, 5.4], [2.649, 7.288, 3.479], [0.417, 9.594, 7.539], [2.146, 9.746, 0.607], [7.691, 9.618, 3.236], [6.17, 4.34, 5.476], [5.169, 0.309, 7.353], [6.984, 10.035, 0.356], [2.093, 4.775, 1.507], [4.803, 5.972, 2.115], [3.723, 9.775, 4.346], [2.243, 0.892, 2.912], [7.616, 0.211, 5.959], [6.938, 4.816, 0.503], [0.703, 1.753, 7.965], [0.186, 7.691, 0.659], [6.953, 9.082, 8.337], [8.393, 7.097, 1.576], [5.04, 8.558, 2.295], [3.42, 8.772, 7.05], [2.243, 0.644, 6.202]], "O": [[9.14, 2.561, 6.784], [10.708, 0.499, 1.78], [6.216, 4.214, 8.389], [10.645, 6.809, 3.247], [0.189, 2.982, 0.021], [10.177, 5.174, 1.062], [0.084, 3.067, 2.465], [3.466, 4.455, 4.198], [2.065, 5.118, 9.518], [4.443, 5.619, 7.156], [8.388, 2.556, 1.735], [9.209, 1.023, 10.492], [1.514, 7.778, 9.257], [4.279, 4.527, 10.671], [8.261, 6.692, 9.563], [9.654, 7.494, 7.424], [9.018, 8.782, 5.394], [7.766, 0.904, 8.468], [0.313, 4.626, 7.629], [8.972, 4.922, 5.452], [3.721, 1.25, 0.302], [7.923, 2.609, 4.544], [4.926, 7.394, 4.856], [0.793, 9.246, 2.907], [5.305, 0.648, 2.353], [7.671, 4.762, 3.202], [3.1, 2.892, 7.017], [4.495, 1.879, 4.726], [6.946, 6.425, 7.036], [8.554, 3.745, 9.364], [2.223, 6.566, 6.789]], "Si": [[1.431, 10.459, 2.001], [4.095, 9.945, 8.126], [1.345, 0.191, 7.823], [4.706, 7.387, 1.113], [0.606, 4.044, 1.246], [7.357, 3.718, 1.963], [1.075, 7.861, 3.753], [8.448, 10.118, 4.616], [7.71, 4.201, 4.774], [2.886, 5.418, 0.145], [6.959, 3.698, 9.751], [5.276, 4.695, 1.202], [4.074, 8.284, 3.704], [6.188, 9.022, 9.949], [6.021, 5.111, 7.017], [3.294, 10.604, 10.381], [10.054, 6.707, 1.687], [10.304, 8.633, 6.392], [6.857, 10.633, 7.466], [1.719, 8.101, 0.109], [8.607, 1.553, 5.581], [7.484, 6.581, 0.258], [1.596, 2.198, 6.572]], "Zr": [[2.364, 4.794, 7.605], [0.609, 1.7, 3.856], [9.641, 2.176, 8.848]]}}, "run_times": ["melt and quench on the learned potential PET-MAD-S 1.6 (with VASP's single points, to correct its pressure), 6 runs (97 to 102 atoms): 3,071 to 6,749 s each on 4 vCPUs (AMD EPYC, Intel Xeon).", "r²SCAN+rVV10 relaxation in VASP, 6 runs (97 to 102 atoms): 285 to 573 s each on 16 vCPUs (AMD EPYC).", "r²SCAN response to a field in VASP, 4 runs (97 to 102 atoms): 928 to 1,617 s each on 16 vCPUs (AMD EPYC).", "r²SCAN+rVV10 force constants in VASP, 4 runs (97 to 102 atoms): 465 to 506 s each on 16 vCPUs (AMD EPYC).", "r²SCAN+rVV10 elastic constants in VASP, 6 runs (97 to 102 atoms): 695 to 1,427 s each on 16 vCPUs (AMD EPYC).", "HSE06 levels in VASP, 4 runs (97 to 102 atoms): 126 to 212 s each on 16 vCPUs (AMD EPYC, Intel Xeon).", "r²SCAN optical spectrum in VASP, 4 runs (97 to 102 atoms): 449 to 605 s each on 16 vCPUs (AMD EPYC)."]}